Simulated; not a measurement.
{"formula": "Be3AlH9", "space_group": "Cc", "property": "band gap", "method": {"name": "HSE06, without phonons or spin–orbit coupling, but for the values that name the coupling", "program": "dft", "known_error": "In our tests on crystals other than halides to which it gave 4 to 6 eV, HSE06 missed 14 measured band gaps by 0.4 eV on average, nearly always too narrow, and 28 edges of absorption by as much, either way."}, "notes": ["Coordinates of k are in the reciprocal axes of the conventional cell."], "values": {"band_gap_eV": 5.31, "gap_type": "indirect", "valence_top_at": "Γ", "conduction_bottom_at": "zone-boundary point k = (1, 0, 0)", "least_direct_gap_eV": 5.41, "least_direct_gap_at": "zone-boundary point k = (1, 0, 0)", "band_gap_with_spin_orbit_eV": 5.31}, "structure": {"cell": {"a": 11.577, "b": 5.717, "c": 8.317, "beta": 127}, "sites": [["Be", "4a", 0, 0.063, 0], ["Be", "4a", 0.0967, 0.3827, 0.9058], ["Be", "4a", 0.3837, 0.0873, 0.5691], ["Al", "4a", 0.237, 0.264, 0.732], ["H", "4a", 0.0848, 0.1104, 0.6462], ["H", "4a", 0.0927, 0.1495, 0.9571], ["H", "4a", 0.1219, 0.4643, 0.5572], ["H", "4a", 0.2173, 0.3921, 0.9006], ["H", "4a", 0.2624, 0.1583, 0.5627], ["H", "4a", 0.3355, 0.0339, 0.8881], ["H", "4a", 0.379, 0.4518, 0.8235], ["H", "4a", 0.4591, 0.0811, 0.2225], ["H", "4a", 0.468, 0.2891, 0.606]], "relaxed_in": "r²SCAN", "starting_structure": "a calculated one from the Alexandria database"}, "ground_state": {"method": "r²SCAN", "program": "dft", "energy_above_hull_meV_per_atom": 30, "band_gap_eV": 4.64, "magnetic_order": "none"}, "notes_on_the_results": {"notes": ["Spin–orbit coupling doesn't change the gap in r²SCAN on this structure, and so is taken not to change HSE06's."]}, "run_times": {"this_property": ["HSE06 single point with band energies (26 atoms, 30 k-points, bands at 6 k-points): 18 s on 16 vCPUs (Intel Xeon).", "r²SCAN+SOC single point with band energies (26 atoms, 45 k-points, with a search for the band edges over many further k-points): 26 s on 16 vCPUs (Intel Xeon).", "Together these used 12 vCPU-minutes.", "Of these, the runs added for a study of the band edges with spin–orbit coupling (methods run: r²SCAN+SOC) used 6.9 vCPU-minutes.", "A calculation may also rest on runs that weren't added for it."]}}